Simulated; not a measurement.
{"formula": "KTlTeSe4", "space_group": "Cm", "property": "refractive index and optical absorption", "method": {"name": "r²SCAN+rVV10 by independent particles, moved to HSE06's gap, without excitons, local fields, phonons or spin–orbit coupling", "program": "dft", "known_error": "In our tests on 54 crystals with direct gaps over 1.2 eV, it missed the refractive index measured below the gap by 3% on average, while Abbe numbers were about a quarter too high, and absorption near the edge was often only half the measured."}, "notes": ["If p, d or f levels of Tl and Te form a band edge, spin–orbit coupling mixes them, which can brighten a weak or forbidden transition, though not one that parity forbids, and can shrink the spread between polarisations.", "The onsets share the error of HSE06's gap. In our tests on 150 semiconductors to which it gave 1 to 4 eV, HSE06 missed the measured gap by 0.3 eV on average, and was up to about 1 eV too narrow in ionic ones.", "Coordinates of k are in the reciprocal axes of the conventional cell.", "The remaining notes are on the crystal's structure and ground state.", "Without spin–orbit coupling, a narrow gap in r²SCAN+rVV10 of a compound of Sb, Te, Hg or Tl can be too wide as well as too narrow."], "caution": "Some of these results are doubtful; see the notes after them.", "structure": {"cell": {"a": 10.56, "b": 8.381, "c": 5.172, "beta": 116.09}, "sites": [["K", "2a", 0, 0, 0], ["Tl", "2a", 0.3572, 0, 0.6636], ["Te", "2a", 0.6732, 0, 0.3159], ["Se", "4b", 0.0794, 0.2597, 0.5747], ["Se", "4b", 0.2603, 0.2548, 0.0566]], "relaxed_in": "r²SCAN+rVV10", "starting_structure": "a guess, made by putting other elements into another crystal's structure, and relaxing or resizing it with learned potentials"}, "values": {"refractive_index_at_long_wavelengths": 3.23, "electronic_permittivity": 10.4, "refractive_index_at_589_nm": 3.85, "refractive_index_at_589_nm_by_polarisation": {"perpendicular to the bc plane": 3.16, "along b": 3.83, "along c": 4.49}, "birefringence_at_long_wavelengths": 0.345, "birefringence_at_589_nm": 1.337, "abbe_number": null, "onset_of_direct_absorption_at_1_per_μm_eV": 1.51, "onset_above_band_gap_eV": 0.28, "onset_of_direct_absorption_at_10_per_μm_eV": 1.69, "direct_absorption_at_589_nm_per_μm": 14, "efficiency_of_an_ideal_solar_cell_0.5_μm_thick_by_direct_absorption_percent": 24.4}, "ground_state": {"method": "r²SCAN+rVV10", "program": "dft", "energy_above_hull_meV_per_atom": 1, "magnetic_order": "none"}, "notes_on_the_results": {"notes": ["Every transition is moved up by 0.43 eV, which makes the least direct gap 1.50 eV, as in HSE06. The band gap in HSE06 is 1.23 eV, and without phonons nothing is absorbed between the two.", "The transition across r²SCAN+rVV10's least direct gap, at a point near k = (0.45, 0, 0.28), is weak: its Kane energy 2|p|²/m is 0.85 eV, as a mean over polarisations. The first transition at that point whose mean Kane energy is 1 eV or more lies 1.25 eV higher.", "Some polarisation reaches 1 per μm at 1.50 eV, and at 1.58 eV all of them do, a spread of 0.08 eV. The first polarisation lies at 9° from a and the last at 16° from c, 88° apart.", "Up to 8 eV, the mean ε₂, smoothed by 0.1 eV, has peaks of 15 at 2.9 eV and 10 at 4.4 eV.", "Light of 589 nm lies above the direct gap, so the index there is the real part of a complex one, which we haven't tested and which can change fast with the wavelength. The mean index rises by 0.1470 from 656 to 486 nm, for an Abbe number of 19.4, which doesn't count, since the crystal absorbs at or near those wavelengths.", "Sunlight (AM1.5G) offers 38.6 mA/cm² above the band gap of 1.23 eV, of which a film 500 nm thick on a mirror, with no reflection at its front, absorbs 28.6 by direct transitions. With only the radiative loss of a perfect absorber with that gap, a film's efficiency would be 24.4%.", "Spin–orbit coupling, which is left out, narrows the least direct gap by 0.07 eV, and may move the onsets by as much."]}, "run_times": {"this_property": ["HSE06 single point with band energies (7 atoms, 90 k-points, bands at 10 k-points): 66 s on 16 vCPUs (Intel Xeon).", "r²SCAN+rVV10 single point with independent-particle optics (7 atoms, 175 k-points, 88 bands, k·p interpolation between the k-points): 2.1 min on 4 vCPUs (Intel Xeon).", "r²SCAN+rVV10 single point with independent-particle optics (7 atoms, 175 k-points, 1 k-point for the optics, 12 empty bands): 83 s on 4 vCPUs (Intel Xeon).", "Together these used 32 vCPU-minutes."]}}